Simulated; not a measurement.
{"defect": "a dangling bond on N, backed by two Si", "passivant": "S in place of the N", "place": "0.2 Å into the Si from interface 2, Si(110) under nitrided SiO₂", "stack": "nitrided SiO₂ on Si(110)", "series": ["one dangling bond's passivants (at H131, a dangling bond on N, backed by two Si) in a stack of nitrided SiO₂ on Si(110), by the passivant", "S in place of the X (X is the site's own atom), at the dangling bond that H131 leaves in a stack of nitrided SiO₂ on Si(110), and in stacks of the same bonding, by the channel's share of Ge"], "model": "The clean cell has 235 atoms and is 10.9 × 11.5 Å in the plane. It repeats 19 Å of Si and 13 Å of amorphous SiO₂, with no vacuum. In the plane the Si has r²SCAN's lattice constant (a = 5.444 Å). The film is one small, fully bonded network of about 2.3 g/cm³, which stands in for the glass. It has five N atoms near interface 1 and three near interface 2, but its band edges and permittivity are taken as the pure oxide's. The channel's atoms with one, two and three bonds to O or N number 11, 0 and 0 at interface 1, and 10, 0 and 1 at interface 2. The cell is one of 48 networks that were annealed by switching bonds under a model of springs, with four H atoms on chosen sorts of site. The learned potential PET-MAD relaxed the lowest, and r²SCAN chose among eight for a low energy, a clean gap, a small field in the channel and a usual density. The cell was aged until 47 anneals and pushes with PET-MAD proposed nothing that r²SCAN put 0.01 eV lower. r²SCAN then relaxed its atoms and its period. A real interface has many local structures, and this is only one.", "method": "Plane-wave PAW DFT in our DFT code, with waves that fade out about a cutoff of 510 eV and end at 561, the one k-point (¼, ¼, ¼) and 0.01 eV of Gaussian smearing. The meta-GGA r²SCAN and the screened hybrid HSE06 each relaxed all the atoms, at a fixed lattice. The learned potential PET-MAD, which knows no charge, relaxed 21 starts of the bare defect and 15 with the passivant, and proposed their forms. Rough neutral single points, and then the relaxed states' orbitals, suggested which charges could be stable with the Fermi level between about -1.6 and 2.7 eV on HSE06's scale below. No charge past ±4 was tried, nor past ±2 in a cell that differs from the clean one only by an O atom or an added H. r²SCAN relaxed the likeliest forms, and any that were built by rule, with the charge +4, +1, 0 or −1 when bare and 0, −1 or −2 with the passivant. HSE06 relaxed the lowest of them, and further starts. Each charge's lowest state was then solved again with a free spin and a search for lower electronic states. A charge counts only if it stays at the defect, and its periodic images are removed by this study's own solution of Komsa and Pasquarello's model for layered dielectrics. The single points are only of the charges that HSE06 holds. So small a cell can't show a shallow level. A layer's band edges are calculated apart, in the same functional on a k-mesh, and lined up by the potential at its inner atoms. They are the bulk material's, and lack a thin layer's confinement, though a monolayer's are those of the lone sheet. A crystal's have r²SCAN's shift from spin–orbit coupling, which nothing else has, and a glass's lie in the tails of its bands. No energy has vibrations or temperature.", "known_errors": "Against 10 measured activation energies of H₂'s reaction with dangling bonds and of the H's loss, with zero-point terms, HSE06 was 0.35 eV off on average (16% of their size). That missed our marks, but beat predicting no change between like cases. The others' mean misses were: HISS 0.36 eV (17%), r²SCAN 0.39 eV (18%). At the Si and Ge of a channel, its barriers counted from H₂ in the gas were on average 0.33 eV too low (21%), and its energies to free an H atom 0.48 eV too high (18%). Some of the measured barriers count from H₂ dissolved in the oxide, which could move that first error by 0.1 eV (6%) either way. Those are all in Si, SiGe, SiC or SiO₂, and no other material's, passivant's or step's energy was checked. r²SCAN's anharmonic X–H stretches were on average 2.6% from 12 measured ones, some of them on free surfaces. That failed our check, as it did no better between like cases than predicting no change. Against 10 measured levels of dangling bonds at Si and SiC under SiO₂, HSE06 was 0.58 eV off on average (28% of the gap). That failed our check, as it did no better between like cases than predicting no change. On Si its +1/0 levels were on average 0.31 eV too low (28%), and its 0/−1 levels 0.13 eV too high (12%). On SiC those of a C adatom over a second-layer C, which may not be the measured centre, were 2.01 eV too high (62%). Against 46 measured levels of main-group defects in bulk crystals, placed in the middle of such stacks' channels, HSE06 gave a value for 43, and was 0.13 eV off on average (7% of the gap). That missed our marks, but beat predicting no change between like cases. Against 24 measured levels of transition metals placed likewise, HSE06 was 0.18 eV off on average (13% of the gap). That passed our check. Against 9 measured levels in insulators, which are less surely assigned, HSE06 gave a value for 7, and was 0.54 eV off on average (8% of the insulator's calculated gap), mostly too low. That missed our marks, but beat predicting no change between like cases. Against 36 measured valence offsets at insulators, HSE06 was 0.73 eV off on average (36% of their size), mostly too low. That missed our marks, but beat predicting no change between like cases. HSE06's isotropic hyperfine couplings were a median of 22% from 9 measured ones. That missed our marks, but beat predicting no change between like cases. A 4×4 k-mesh moved r²SCAN's formation energies of seven defects by up to 0.03 eV (about 1%) in a stack on Si that is 12 Å wide, and a Si vacancy's by 0.18 eV (about 5%) in one of 11 Å. The search for forms had one round unless the method says two, and it can miss a lower one, above all in a glass. After one round, a harder search put some charge over 0.1 eV lower in r²SCAN in 18 of 70 random defects, by 0.55 eV on average (19% of those formation energies) and up to 1.3. After two, a third round did so in 8 of 50 others, by 0.47 eV on average (23% of those formation energies) and up to 1.0. A state with fewer than two unpaired electrons had our DFT code's light search for lower electronic states, and its standard one lowered none of 180 such states. In 139 defects, VASP's r²SCAN levels on the same structures differed by 0.02 eV on average (0.8% of the first layer's HSE06 gap). In 73 cases drawn at random, a wider search from another seed found a passivated form over 0.1 eV lower in r²SCAN for 21, by up to 3.44 eV (74% of its binding energy). In 69 cases, VASP's r²SCAN binding energy on the same structures differed by 0.03 eV on average (0.5%).", "notes": ["Where a charge has rebonded, that goes into its binding and reaction energies too.", "Bare: In HSE06's charge +1 and 0 every held start rebonded, so that the defect left the site at which it was made, or spread into the glass. A level to a charge that stayed includes that rearrangement, which needn't be undone when the carrier returns.", "Bare: At a level outside the gap of Si, one of the two charges would in time give its carrier to those bands. It stays at the defect here, since this thin cell's gap is wider or its own atoms hold it.", "With the passivant: Other charges were tried only in r²SCAN, which gave none that HSE06 took up. This cell can't show a shallow level.", "With the passivant: The defect may have further levels in its own layer's wider gap, since a charge whose orbital lies in the bands of Si can't be kept on it here."], "conventions": "Edges, levels and orbitals count from each functional's own valence edge of Si, where that layer comes nearest to the bare defect. A built-in field makes that edge vary with depth, which moves any energy that changes the charge. A binding energy is what it takes to remove the passivant, and a reaction energy is negative where passivation gives energy off. A solid element has its r²SCAN structure, a dense k-mesh, and no spin unless it's Cr, Mn, Fe, Co or Ni. An energy at an edge or at mid-gap has the Fermi level there in Si, and each defect in its lowest held charge. Atoms keep their numbers in the clean stack, added ones follow those, and z runs across the layers. Each near atom is at its periodic image nearest the defect, so a bond may cross the cell's edge. An IAO charge is an atom's charge in our DFT code's intrinsic atomic orbitals.", "band_edges_eV": {"HSE06": {"Si": {"valence": 0.0, "conduction": 1.13}, "amorphous SiO₂": {"valence": -3.64, "conduction": 3.83}}, "HISS": {"Si": {"valence": 0.0, "conduction": 1.41}, "amorphous SiO₂": {"valence": -4.14, "conduction": 4.4}}, "TASK": {"Si": {"valence": 0.0, "conduction": 1.0}, "amorphous SiO₂": {"valence": -3.44, "conduction": 5.05}}, "r²SCAN": {"Si": {"valence": 0.0, "conduction": 0.76}, "amorphous SiO₂": {"valence": -3.07, "conduction": 3.29}}, "G₀W₀ from HSE06, in the bulk crystal, on HSE06's scale, with no like correction to the defect's levels": {"known_error": "G₀W₀'s edges aren't shown to be better than the hybrids'. It has no vertex terms or vibrations, its gap of Si is 1.41 eV, or 26% over the 1.12 measured at room temperature, and a start from r²SCAN made seven crystals' gaps 6 to 15% narrower.", "Si": {"valence": -0.55, "conduction": 0.86}}}, "reaction_energy_at_mid-gap_eV": {"exchanging atoms with orthorhombic S₈ and N₂ molecules": {"HSE06": 0.1, "HISS": 0.08, "r²SCAN": 0.27}}, "effect on the gap of Si": {"bare, it has a deep level in the gap, with a charge that has rebonded; with the passivant, it is neutral across the gap": ["HSE06", "HISS", "r²SCAN"]}, "lowest_held_charges_as_the_Fermi_level_rises_through_that_gap": {"bare": {"HSE06": ["+1", "0"], "HISS": ["+1", "0"], "TASK": ["+1", "0"], "r²SCAN": ["+1", "0"]}, "passivated": {"HSE06": ["0"], "HISS": ["0"], "r²SCAN": ["0"]}}, "charge_transition_levels_eV": {"bare": {"+1/0": {"HSE06": 0.59, "HISS": 0.67, "TASK": 0.4, "r²SCAN": 0.34}, "0/−1": {"HSE06": 1.39, "HISS": 1.7, "TASK": 1.13, "r²SCAN": 1.12}}, "passivated": "No deep level was found."}, "agreement_of_the_functionals": {"all_give_the_reaction_with_the_elements_one_sign": true, "all_give_one_effect_on_the_gap": true}, "bare_at_mid-gap_in_HSE06": [{"charge": "+1", "net_spin_moment_mu_B": 0, "atoms": [{"atom": "N130", "bonds_angstrom": {"Si3": 1.689, "Si160": 1.744, "Si1": 1.78}, "bond_angles_degrees": [104.1, 118.7, 129.4], "iao_charge": -1.06, "iao_charge_in_the_clean_stack": -1.04}, {"atom": "Si1", "bonds_angstrom": {"O199": 1.606, "N130": 1.78, "Si7": 2.317, "Si23": 2.403}, "bond_angles_degrees": [92.7, 101.7, 110.4, 111.1, 118.3, 122.8], "iao_charge": 0.9, "iao_charge_in_the_clean_stack": 0.51}, {"atom": "Si3", "bonds_angstrom": {"N130": 1.689, "Si4": 2.312, "Si14": 2.318}, "bond_angles_degrees": [116.7, 117.7, 125.4], "iao_charge": 0.63, "iao_charge_in_the_clean_stack": 0.4}], "new_bonds_angstrom": {"Si1–N130": 1.78}, "broken_bonds_angstrom": {"Si1–Si3": 2.74}, "largest_move_of_a_host_atom_angstrom": {"within 5 Å": 1.26, "beyond": 0.32}, "localised_orbitals": [{"eV": 0.75, "spin": "both", "filling": 0.0, "share_on_the_near_atoms": 0.63, "largest_shares": {"Si3": 0.35}}], "included_correction_for_periodic_images_eV": 0.03}], "passivated_in_HSE06": [{"charge": "0", "net_spin_moment_mu_B": 0, "atoms": [{"atom": "S236", "bonds_angstrom": {"Si160": 2.088, "Si3": 2.117}, "bond_angles_degrees": [110.2], "iao_charge": -0.39}], "new_bonds_angstrom": {"Si3–S236": 2.12, "Si160–S236": 2.09}, "largest_move_of_a_host_atom_angstrom": {"within 5 Å": 1.02, "beyond": 0.95}, "included_correction_for_periodic_images_eV": 0.0, "near_atoms_angstrom": {"S236": [0.0, 0.0, 0.0], "Si160": [0.55, 1.95, -0.51], "Si3": [-1.48, 0.03, 1.51], "O180": [0.64, 1.77, -2.09], "O232": [0.01, -2.15, -2.0], "O194": [1.98, -2.28, -0.23], "O224": [2.02, 2.27, 0.05], "Si14": [-0.02, -0.06, 3.32], "N129": [-0.44, 3.33, -0.42], "Si146": [0.98, -3.13, -1.16], "Si4": [-2.54, -2.07, 1.36], "Si6": [2.71, -2.08, 1.24], "Si1": [-2.8, 1.96, 1.31], "Si2": [2.79, 1.92, 1.47], "Si156": [1.54, 1.04, -3.19], "O214": [2.83, 0.47, -2.4], "O195": [0.7, -0.12, -3.9]}}], "charges_tried_and_not_held_with_the_passivant": {"r²SCAN": {"−1": "an electron lay in the stack's own empty states, wholly or in part", "−2": "an electron lay in the stack's own empty states, wholly or in part"}}, "run_times": ["r²SCAN relaxation in our DFT code, 12 runs (234 to 235 atoms): 43 to 754 s each on 16 vCPUs (AMD EPYC, Intel Xeon).", "search of the defect's forms with the learned potential PET-MAD, 2 runs (234 atoms): 232 to 421 s each on 16 vCPUs (AMD EPYC).", "r²SCAN single point with a search for lower states in our DFT code, 4 runs (234 to 235 atoms): 89 to 229 s each on 16 vCPUs (AMD EPYC, Intel Xeon).", "r²SCAN rough single points on the proposed forms in our DFT code, 4 runs (234 atoms): 56 to 129 s each on 16 vCPUs (AMD EPYC, Intel Xeon, Intel Xeon 6975P-C).", "HSE06 relaxation in our DFT code (235 atoms): 224 s on 16 vCPUs (AMD EPYC).", "HSE06 single point with a search for lower states in our DFT code, 4 runs (234 to 235 atoms): 28 to 41 s each on one H200.", "HSE06 relaxation in our DFT code, 4 runs (234 atoms): 15 to 21 s each on one H200.", "HISS single point with a search for lower states in our DFT code, 3 runs (234 atoms): 48 to 88 s each on one H200.", "HISS single point with a search for lower states in our DFT code, 2 runs (234 to 235 atoms): 44 to 48 s each on one H100.", "TASK single point with a search for lower states in our DFT code, 4 runs (234 to 235 atoms): 95 to 410 s each on 16 vCPUs (AMD EPYC, Intel Xeon).", "r²SCAN relaxation in our DFT code, 5 runs (234 to 235 atoms): 12 to 19 s each on one H100.", "r²SCAN single point with a search for lower states in our DFT code (234 atoms): 11 s on one H100.", "HSE06 relaxation in our DFT code (234 atoms): 16 s on one H100.", "HSE06 single point with a search for lower states in our DFT code (234 atoms): 29 s on one H100."]}